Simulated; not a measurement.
{"formula": "MoNi5Pt6", "space_group": "Cmmm", "property": "magnetocrystalline anisotropy and orbital moments", "method": {"name": "r²SCAN with spin–orbit coupling, in the projected form, by second variation, summed by tetrahedra", "program": "dft", "known_error": "On 20 ferromagnetic metals in our tests, given their measured structures and orders, it had the measured easy direction for 16 and the anisotropy constant within a factor of two for 10, but another order can reverse its sign. r²SCAN has no unique form for spins that can tilt. On 60 random magnets with small cells, in the DFT code but with smearing, older PAW data and coarser k-meshes, the spin–orbit part in its multicollinear form, which we trust less, differed from the projected form's by a median of 21%, and had the other sign for 6. In the projected form, second variation came within 10% of self-consistent runs for 56 of the 58 of those that had both."}, "notes": ["The anisotropy field is 2K/M, the magnetic hardness is √(K/μ₀M²), and the bound on the energy product is for a coercivity as large as that field.", "With so heavy an element, second variation can be a third off a self-consistent result.", "The anisotropy is for 0 K, and includes the dipolar energy. We haven't tested the orbital moments against measurements.", "An element's sites are numbered as they come in the structure.", "The remaining notes are on the crystal's structure and ground state.", "r²SCAN can give a metal moments that are too large, or that the real one lacks, and can choose the wrong order."], "structure": {"cell": {"a": 3.821, "b": 11.468, "c": 7.358}, "sites": [["Mo", "2a", 0, 0, 0], ["Ni", "2d", 0, 0, 0.5], ["Ni", "4i", 0, 0.3372, 0], ["Ni", "4j", 0, 0.3377, 0.5], ["Pt", "4l", 0, 0.5, 0.2489], ["Pt", "8n", 0, 0.168, 0.2532]], "relaxed_in": "r²SCAN", "starting_structure": "a calculated one from the Open Quantum Materials Database"}, "values": {"anisotropy_constant_MJ_per_m3": 0.56, "anisotropy_energy_meV_per_magnetic_atom": 0.11, "easy_axis": "b", "hard_axis": "c", "direction_is_clear_of_the_k_point_error": true, "anisotropy_field_T": 4.8, "magnetic_hardness_parameter": 2.84, "bound_on_the_energy_product_kJ_per_m3": 17, "spin_magnetisation_T": 0.29, "orbital_moments_μB": {"spins along b": {"Mo": -0.029, "Ni1": 0.028, "Ni2": -0.007, "Ni3": 0.03, "Pt1": 0.028, "Pt2": 0.054}, "spins along a": {"Mo": -0.024, "Ni1": 0.027, "Ni2": -0.003, "Ni3": 0.029, "Pt1": 0.051, "Pt2": 0.044}}}, "ground_state": {"method": "r²SCAN", "program": "dft", "energy_above_hull_meV_per_atom": 13, "magnetic_order": "ferromagnetic"}, "notes_on_the_results": {"notes": ["Spin–orbit coupling is added to the collinear state by second variation. In r²SCAN the spin moments within atomic spheres are Mo −0.21, Ni1 0.86, Ni2 0.46, Ni3 0.91, Pt1 0.15, Pt2 0.18 μB.", "The easiest direction is b. Spins along a cost 0.112 meV per magnetic atom more, and along c, the hardest, 0.393. The barrier between the first two is K = 0.56 MJ/m³, to within about 0.18 from the k-points and how they are summed.", "In meV per magnetic atom, the energy along a less that along b is made of +0.135 from spin–orbit coupling in second variation with smearing, −0.023 from removing the smearing and +0.000 from the dipolar fields between the atoms (without a sample's shape). Half the change in each element's spin–orbit energy is Mo −0.040, Ni +0.071, Pt +0.063. That splits what two elements cause together equally between them, and would add up to the first part if second order were exact.", "Orbital moments are means over a site's atoms, projected on orthogonalised (Löwdin) atomic orbitals, in second variation, and positive where parallel to the atom's spin.", "The dipolar part is summed over the spin density of the run without spin–orbit coupling. It leaves out each atom's field on itself, taking an atom to be all the points that lie nearest to it.", "In its projected form, r²SCAN sees the spin density only along the direction that is being tested, so a tilt of the spins away from that direction has no exchange field.", "By the DFT code's own check, the state without spin–orbit coupling may be unstable. No lower one was sought, and it could have another anisotropy.", "The finest k-mesh has 8,100 points. The directions' energies are summed on it by tetrahedra, which have no smearing but converge more slowly with the k-mesh. The density, the spin and orbital moments and the elements' shares have a Gaussian smearing of 0.1 eV. The PAW data and the cutoff, of 627 eV, are the defaults of the DFT code."]}, "run_times": {"this_property": ["r²SCAN single point (12 atoms, 300 k-points, spin-polarised): 62 s on 8 vCPUs (Intel Xeon).", "NumPy and SciPy, dipolar sum over the spin density: 8 s on 8 vCPUs (Intel Xeon).", "r²SCAN single point with force-theorem magnetic anisotropy, continued from the converged state, 2 runs (12 atoms, 300 k-points, spin-polarised): 8.6 min (2,400-point k-mesh for the non-self-consistent bands) and 19 min (8,100-point k-mesh for the non-self-consistent bands) on 8 vCPUs (Intel Xeon).", "Together these used 3.8 vCPU-hours."]}}